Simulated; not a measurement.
{"formula": "Ca3Ag4Ge4", "space_group": "Immm", "property": "plasma frequency and Fermi velocity", "method": {"name": "r²SCAN", "program": "The DFT code and BoltzTraP2 26.3.1", "known_error": "In our tests on 28 metals, its plasma frequencies missed the measured ones by 13% in the median and were mostly too high, most of all in the magnets Fe and FeSn, at 1.7 and 2.6 times the measured."}, "notes": ["BoltzTraP2 interpolated the bands from 1151 irreducible k-points. The sums over the Fermi surface are at 300 K, without spin–orbit coupling. The plasma frequency is Drude's, unscreened. All electrons are taken to have one mean free path λ, which isn't calculated. Correlations that make electrons heavier are left out."], "structure": {"cell": {"a": 4.391, "b": 7.219, "c": 14.538}, "sites": [["Ca", "2a", 0, 0, 0], ["Ca", "4j", 0.5, 0, 0.3742], ["Ag", "8l", 0, 0.3047, 0.33], ["Ge", "4h", 0, 0.1744, 0.5], ["Ge", "4i", 0, 0, 0.2202]], "relaxed_in": "r²SCAN", "starting_structure": "a calculated one from the Alexandria database"}, "values": {"plasma_frequency_eV": 3.74, "rms_fermi_velocity_1e5_m_per_s": 5.04, "resistivity_times_mean_free_path_1e-16_ohm_m2": 19.1, "lowest_plasma_frequency_eV": 3.26, "highest_plasma_frequency_eV": 4.35, "resistivity_times_mean_free_path_along_best_axis_1e-16_ohm_m2": 14.7, "resistivity_times_mean_free_path_along_worst_axis_1e-16_ohm_m2": 22.9}, "ground_state": {"method": "r²SCAN", "program": "dft", "energy_above_hull_meV_per_atom": 37, "magnetic_order": "none"}, "notes_on_the_results": {"notes": ["The plasma frequency is 4.35 eV along a, 3.53 along c and 3.26 along b, with a root mean square of 3.74. On their own k-mesh, these sums have 0.44 states per eV and atom at the Fermi level.", "The resistivity times λ is 14.7 × 10⁻¹⁶ Ω m² along a, 21.9 along b and 22.9 along c, with a harmonic mean of 19.1."]}, "run_times": {"this_property": ["r²SCAN single point with band energies, 7 runs (11 atoms, 192 k-points): from 12 s (bands at 77 k-points) to 41 s (bands at 1,151 k-points) on 16 vCPUs (AMD EPYC), summing to 2.9 min.", "BoltzTraP2, band interpolation and Boltzmann transport, 4 runs (11 atoms, 6 bands): from 4 s (77 irreducible k-points) to 9 s (1,151 irreducible k-points) on 4 vCPUs (AMD EPYC), summing to 24 s.", "Together these used 48 vCPU-minutes."]}}